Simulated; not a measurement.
{"formula": "Zn2GeO4", "space_group": "R-3", "property": "relaxed structure and ground state", "method": {"name": "r²SCAN+rVV10", "program": "dft", "in_general": "The crystal is relaxed with density functional theory in a plane-wave PAW code, using r²SCAN+rVV10, with spin. That is r²SCAN, a meta-GGA functional, with the nonlocal rVV10 term for dispersion forces. DFT starts from a learned potential's guess (PET-MAD or PET-OMat) where that lies near the starting structure, and from the starting structure too where the guess goes far. A few collinear magnetic orders are tried wherever a moment survives, and the relaxation keeps the starting symmetry unless such an order lowers it. All this is at 0 K, for perfectly ordered crystals, without zero-point energy, spin–orbit coupling or a Hubbard U."}, "structure": {"cell": {"a": 14.199, "c": 9.493}, "sites": [["Zn", "18f", 0.0235, 0.2125, 0.0844], ["Zn", "18f", 0.0258, 0.2163, 0.4172], ["Ge", "18f", 0.0212, 0.2154, 0.7497], ["O", "18f", 0.003, 0.3285, 0.7484], ["O", "18f", 0.0858, 0.2094, 0.9037], ["O", "18f", 0.0896, 0.2118, 0.5974], ["O", "18f", 0.1025, 0.214, 0.2504]], "relaxed_in": "r²SCAN+rVV10", "starting_structure": "a measured one from the Crystallography Open Database", "before_relaxation": {"space_group": "R-3", "cell": {"a": 14.27, "c": 9.581}, "sites": [["Zn", "18f", 0.021, 0.215, 0.083], ["Zn", "18f", 0.021, 0.215, 0.417], ["Ge", "18f", 0.021, 0.215, 0.75], ["O", "18f", 0.001, 0.329, 0.75], ["O", "18f", 0.091, 0.221, 0.904], ["O", "18f", 0.091, 0.222, 0.597], ["O", "18f", 0.109, 0.223, 0.25]]}}, "values": {"volume_Å3_per_atom": 13.15, "density_g_per_cm3": 4.82, "formation_energy_eV_per_atom": -1.771, "cohesive_energy_eV_per_atom": 4.46, "band_gap_eV": 2.69, "least_direct_gap_eV": 2.69, "magnetic_order": "none"}, "measured": ["Measured at an unlisted temperature: a = 14.270 Å and c = 9.581 Å (Soviet Physics Crystallography 15, 387, 1970; COD 9014631). The relaxed volume is 1.9% smaller. In the measured cell, the relaxed fractional coordinates put every atom within 0.15 Å of its measured place."], "notes_on_the_results": {"notes": ["Relaxed Zn₂GeO₄: space group R-3, 42 atoms in the primitive cell, 13.15 Å³ per atom, 4.82 g/cm³", "Neighbours: Zn1 and Zn2 have 4 O at 1.93 to 1.97 Å [ZnO₄ tetrahedron, angles 101 to 117°]. Ge has 4 O (2 at 1.75 and 2 at 1.76 Å) [GeO₄ tetrahedron, angles 105 to 112°]. O1, O2, O3 and O4 have 1 Ge at 1.75 to 1.76 Å and 2 Zn at 1.93 to 1.97 Å. The shortest Zn–Ge distance is 3.16 Å and Zn–Zn 3.16 Å.", "DFT ends in this structure both from the starting structure and from a learned potential's guess.", "Formation energy: −1.771 eV per atom, from hcp Zn (space group P6_3/mmc), Ge (space group Fd-3m) and O₂ molecules.", "Magnetism: no moments survive from a start with parallel spins.", "Band gap (r²SCAN+rVV10): 2.69 eV, direct, at Γ."]}, "run_times": {"this_calculation": ["The learned potential PET-MAD, first guess at the structure, which DFT may not use (42 atoms): 16 s on 4 vCPUs (AMD EPYC).", "r²SCAN+rVV10 single point, 3 runs (42 atoms): from 17 s to 21 s (both of those: 3×3×3 k-mesh, spin-polarised) on 16 vCPUs, summing to 57 s.", "r²SCAN+rVV10 relaxation, 2 runs (42 atoms, 3×3×3 k-mesh, 5 steps): 16 to 24 s each on 16 vCPUs.", "r²SCAN+rVV10 single point with band energies, 2 runs (42 atoms, 3×3×3 k-mesh): 15 s (bands at 3 k-points) and 40 s (bands at 47 k-points) on 16 vCPUs (AMD EPYC).", "Together these used 42 vCPU-minutes."]}}